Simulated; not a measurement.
{"formula": "Li4YOsO6", "space_group": "C2", "property": "effective masses", "method": {"name": "r²SCAN without spin–orbit coupling or phonons, as the bare bands' conductivity masses, averaged over each edge's carriers at 300 K", "program": "The DFT code and BoltzTraP2 26.3.1"}, "notes": ["A carrier's mass is the harmonic mean over directions.", "The distance to the next band is the least at one k-point, among the states within 0.1 eV of the edge.", "Spin–orbit coupling on its heavy atoms can change the masses markedly.", "The moments are held in their order, which a real crystal may have lost at 300 K. Another order, even of nearly the same energy, can halve or double a heavy mass.", "The remaining notes are on the crystal's structure and ground state.", "With spin–orbit coupling a gap in r²SCAN is usually too narrow, so it needn't be nearer the real one than the gap without.", "The magnetic orders were compared without spin–orbit coupling, which is strong on Os, and can change which is lowest.", "r²SCAN can choose the wrong magnetic order, or give one to a crystal that really has none."], "caution": "Some of these results are doubtful; see the notes after them.", "values": {"electron_mass_mₑ": 8.4, "electron_masses_by_direction_mₑ": {"at 2° from a": 3.4, "along b": 27, "at 2° from the normal to the ab plane": 37}, "electron_density_of_states_mass_mₑ": 11, "effective_density_of_conduction_states_at_300_K_per_cm3": 9.5e+20, "distance_to_the_next_conduction_band_of_its_spin_eV": 0.02, "hole_mass_mₑ": 7.9, "hole_masses_by_direction_mₑ": {"at 6° from a": 4.7, "at 6° from the normal to the ab plane": 11, "along b": 13}, "hole_density_of_states_mass_mₑ": 6.4, "effective_density_of_valence_states_at_300_K_per_cm3": 4e+20, "distance_to_the_next_valence_band_of_its_spin_eV": 0.01}, "structure": {"cell": {"a": 5.32, "b": 9.48, "c": 5.154, "beta": 107.57}, "sites": [["Li", "2a", 0, 0, 0], ["Li", "2a", 0, 0.2811, 0], ["Li", "2a", 0, 0.6781, 0], ["Li", "2b", 0, 0.8138, 0.5], ["Y", "2b", 0, 0.4793, 0.5], ["Os", "2b", 0, 0.1485, 0.5], ["O", "4c", 0.2128, 0.0003, 0.7351], ["O", "4c", 0.2353, 0.1508, 0.2658], ["O", "4c", 0.2238, 0.2972, 0.7356]], "relaxed_in": "r²SCAN", "starting_structure": "a calculated one from the Open Quantum Materials Database"}, "ground_state": {"method": "r²SCAN", "program": "dft", "energy_above_hull_meV_per_atom": 35, "magnetic_order": "antiferromagnetic"}, "notes_on_the_results": {"notes": ["The gap of these bands, 1.59 eV, is well under HSE06's, 2.86, so their edges may be other states than the real ones, or have other shapes.", "The magnetic cell is twice as large as the crystal's primitive cell. That folds the bands, so the next band can be the same one, brought from another wavevector.", "The remaining notes are on the crystal's structure and ground state.", "Without a U, the gap in r²SCAN of a compound with moments on an open d shell can be several times too narrow."], "on_the_method": {"known_error": "We have no test on magnets or on bands as narrow as its electrons' and holes', whose masses depend strongly on the functional, and whose real carriers often hop as small polarons."}}, "run_times": {"this_property": ["r²SCAN single point with band energies, 4 runs (24 atoms, 144 k-points, spin-polarised): from 35 s (bands at 66 k-points) to 2.6 min (bands at 320 k-points) on 16 vCPUs, summing to 5.3 min.", "BoltzTraP2, band interpolation and Boltzmann transport (24 atoms, 12 bands, 315 irreducible k-points): 7 s on 4 vCPUs (AMD EPYC).", "Together these used 86 vCPU-minutes."]}}